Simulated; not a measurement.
{"formula": "Gd3AlO6", "space_group": "Cmc2_1", "property": "lattice thermal conductivity", "of": {"temperature_K": 300}, "method": {"name": "the phonons' Boltzmann equation with three-phonon, four-phonon and isotope scattering but none by spins, and wave-like tunnelling between branches, on forces from r²SCAN", "program": "The DFT code, phono3py 4.13 and FourPhonon 1.3, with our own scripts for the force constants", "known_error": "In our test of r²SCAN near 300 K on 44 crystals that are bonded in three dimensions, it lay typically 13% above single crystals' measured values and 50% above polycrystals', and one in ten was off by a factor of 2. None of those was a metal or a magnet, or held hydrogen."}, "notes": ["The crystal is taken as perfectly ordered, and any mixing of its elements on one kind of site, as in a solid solution, would usually lower the conductivity, and greatly if their masses differ widely.", "The conductivity is a mean over directions, for the perfect lattice as it is at 0 K, whether or not that survives to this temperature.", "The force constants were fitted to the forces in 70 randomly displaced supercells, with Born charges found by perturbation theory with PBEsol, on the crystal as relaxed in that.", "The forces are those of the ferrimagnetic state that was calculated, at 0 K. Heat that the spins carry is left out, and so is their scattering of phonons. That scattering would lower the lattice's part, above all where the spins are disordered. In our test at 300 K, MnF₂, MnO and MnTe, and NiO and Fe₂O₃ with a U, came out at 0.7 to 1.4 times their measured conductivities, but Cr₂O₃ at 3.4 times.", "The strongest bonds set the cubic forces' share, which says little of a loosely held atom.", "The carriers' medians are weighted by the heat that each mode carries, and that of the free path needn't be the product of the other two. These medians follow whichever modes still carry the heat, so more scattering can raise them.", "Branches are counted from the lowest at each wavevector.", "The phonons' mesh has 270 wavevectors, and a listed mode's share of the heat is that of all its equivalent wavevectors together. The modes nearest Γ also stand for the longer waves that the mesh misses, so their shares, and those of the lowest frequencies, depend on the mesh.", "Tunnelling between branches is in the conductivity, and is left out of the shares of the heat and of the medians.", "The grains' walls are taken to scatter every phonon. The values by axis within one grain have the bulk crystal's tunnelling.", "An element's sites are numbered in the order in which the structure lists them.", "The heat capacity and the diffusivity too are the vibrations' alone.", "Wavevectors q are in the reciprocal axes of the conventional cell. After ≡ comes the shortest equivalent one.", "The remaining notes are on the crystal's structure and ground state.", "The gap in r²SCAN is typically 20 to 30% too narrow, by our tests.", "r²SCAN can choose the wrong magnetic order, or give one to a crystal that really has none."], "caution": "The crystal's structure or ground state is in some doubt; see the notes after the results.", "structure": {"cell": {"a": 8.952, "b": 11.218, "c": 5.43}, "sites": [["Gd", "4a", 0, 0.1042, 0], ["Gd", "8b", 0.1923, 0.3938, 0.0432], ["Al", "4a", 0, 0.3062, 0.5801], ["O", "4a", 0, 0.2862, 0.2572], ["O", "4a", 0, 0.454, 0.7], ["O", "8b", 0.1518, 0.2393, 0.7399], ["O", "8b", 0.16, 0.0143, 0.2737]], "relaxed_in": "r²SCAN", "starting_structure": "a calculated one from the Open Quantum Materials Database"}, "values": {"conductivity_W_per_m_K": 4.8, "conductivity_by_axis_W_per_m_K": {"a": 4.6, "b": 3.7, "c": 6.0}, "isotopically_pure_conductivity_W_per_m_K": 4.8, "conductivity_in_100_nm_grains_W_per_m_K": 3.0, "conductivity_by_axis_within_one_100_nm_grain_W_per_m_K": {"a": 2.9, "b": 2.4, "c": 3.7}, "frequency_below_which_heat_is_carried_in_100_nm_grains_cm-1": {"50%": 65, "90%": 291}, "percent_of_heat_by_the_lowest_three_branches_in_100_nm_grains": 63, "lattice_thermal_diffusivity_mm2_per_s": 2.0, "isochoric_heat_capacity_MJ_per_m3_K": 2.37, "heat_carriers": {"median_free_path_nm": 59, "median_speed_km_per_s": 2.8, "median_lifetime_ps": 18, "percent_of_heat_capacity_that_carries_half_the_heat": 0.46}, "frequency_below_which_heat_is_carried_cm-1": {"50%": 53, "90%": 164}, "percent_of_heat_by_frequency_cm-1": {"0 to 50": 48, "50 to 100": 34, "100 to 150": 6, "150 to 200": 3, "200 to 250": 1, "250 to 300": 1, "300 to 350": 1, "over 350": 5}, "percent_of_heat_by_branch": {"1": 19, "2": 30, "3": 28, "4": 5, "5": 1, "6": 1, "7 to 60": 17}, "modes_that_carry_the_most_heat": [{"branch": 3, "at": "q = (0, 0, 1/9)", "equivalent_wavevectors": 2, "frequency_cm-1": 43, "speed_km_per_s": 6.1, "lifetime_ps": 52, "percent_of_heat": 7.0}, {"branch": 3, "at": "q = (1/5, 0, 0)", "equivalent_wavevectors": 2, "frequency_cm-1": 43, "speed_km_per_s": 5.6, "lifetime_ps": 41, "percent_of_heat": 5.4}, {"branch": 2, "at": "q = (1/5, 0, 1/9)", "equivalent_wavevectors": 4, "frequency_cm-1": 34, "speed_km_per_s": 3.2, "lifetime_ps": 47, "percent_of_heat": 3.5}, {"branch": 3, "at": "q = (1/5, 0, 1/9)", "equivalent_wavevectors": 4, "frequency_cm-1": 56, "speed_km_per_s": 5.1, "lifetime_ps": 18, "percent_of_heat": 3.5}, {"branch": 2, "at": "q = (0, 0, 1/9)", "equivalent_wavevectors": 2, "frequency_cm-1": 20, "speed_km_per_s": 2.9, "lifetime_ps": 100, "percent_of_heat": 3.3}, {"branch": 2, "at": "q = (1/5, 1/3, 0)", "equivalent_wavevectors": 4, "frequency_cm-1": 39, "speed_km_per_s": 3.1, "lifetime_ps": 38, "percent_of_heat": 3.2}, {"branch": 3, "at": "q = (0, 1/3, 1/9)", "equivalent_wavevectors": 4, "frequency_cm-1": 66, "speed_km_per_s": 5.0, "lifetime_ps": 14, "percent_of_heat": 3.2}, {"branch": 3, "at": "q = (0, 1/3, 0)", "equivalent_wavevectors": 2, "frequency_cm-1": 56, "speed_km_per_s": 5.4, "lifetime_ps": 18, "percent_of_heat": 3.1}], "heat_capacity_weighted_anharmonic_linewidth_percent_of_frequency": 2.0, "cubic_forces_at_classical_thermal_displacements_percent_of_harmonic": 15, "four_phonon_percent_of_heat_carrying_phonons_scattering": 6, "tunnelling_percent_of_conductivity": 8}, "ground_state": {"method": "r²SCAN", "program": "dft", "energy_above_hull_meV_per_atom": 12, "magnetic_order": "ferrimagnetic", "kind_of_order_is_decided_in_this_method": false}, "notes_on_the_results": {"notes": ["The conductivity would be 6% higher without four-phonon scattering, and unchanged in the relaxation-time approximation.", "Our own correction for the longest sound waves, which phono3py's mesh samples poorly, gives 17% of the conductivity.", "Tunnelling isn't calculated again for the mean values without four-phonon scattering, with one isotope of each element and in grains, but is held at 0.36 W/(m K).", "By the fitted force constants, the lowest optical mode at Γ is 73 cm⁻¹, with 91% of its kinetic energy on Gd (67% on Gd2 and 24% on Gd1); and the lowest mode of the waves that double the cell, at the zone-boundary point q = (1, 0, 0) ≡ (0, 1, 0), is 59 cm⁻¹, with 88% of its kinetic energy on Gd (86% on Gd2).", "A separate calculation of its harmonic spectrum, by frozen waves, found no imaginary mode at its own wavevectors.", "The remaining notes are on the crystal's structure and ground state.", "The magnetic order is undecided, since the lowest states are too close to rank with confidence.", "The gap depends on the order: in r²SCAN and on the same k-points, another state, with opposed spins and no net moment, has a gap that is 0.08 eV wider."]}, "run_times": {"this_property": ["Drawing of randomly displaced supercells: 3 s on 4 vCPUs (Intel Xeon).", "r²SCAN single point, 49 runs (spin-polarised): from 19 s (60 atoms, 4 k-points) to 2.6 min (100 atoms, 2×2×2 k-mesh) on 16 vCPUs, summing to 38 min.", "r²SCAN single point, 7 runs (spin-polarised): from 3 s (80 atoms, 4 k-points) to 5 s (100 atoms, 2×2×2 k-mesh) on one H100 GPU, summing to 28 s.", "r²SCAN single point, 18 runs (spin-polarised): from 44 s (60 atoms, 4 k-points) to 6.5 min (80 atoms, 4 k-points) on 4 vCPUs, summing to 35 min.", "PBEsol single point (20 atoms, 48 k-points, spin-polarised): 19 s on 4 vCPUs (AMD EPYC).", "PBEsol single point (20 atoms, 180 k-points, spin-polarised): 19 s on 16 vCPUs (AMD EPYC).", "PBEsol relaxation (20 atoms, 48 k-points, spin-polarised, 7 steps): 14 s on 16 vCPUs (AMD EPYC).", "PBEsol single point with band energies, 2 runs (20 atoms, 180 k-points, spin-polarised): 28 s (bands at 23 k-points) and 33 s (bands at 67 k-points) on 16 vCPUs (AMD EPYC).", "PBEsol DFPT permittivity and Born charges with their ground state (20 atoms, 48 k-points, 96-point k-mesh for the field's response in a reduced basis, spin-polarised): 2.9 min on 16 vCPUs (AMD EPYC).", "phono3py and FourPhonon, phonon Boltzmann transport with three-phonon scattering and randomly sampled four-phonon processes, after a fit of force constants to given forces (20 atoms, 270 three-phonon q-points): 4.9 min on 16 vCPUs (Intel Xeon).", "Together these used 15 vCPU-hours and 28 s of an H100."]}}